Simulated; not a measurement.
{"formula": "BaAlH5", "space_group": "Pna2_1", "property": "electric field gradients and quadrupole couplings", "method": {"name": "r²SCAN", "program": "dft", "known_error": "In our tests on 74 crystals, 83 quadrupole couplings of various elements lay typically 10% from the measured ones, and within 25% four times in five, though small ones can be far off."}, "notes": ["The gradients are for atoms at rest. Vzz is the tensor's principal value of largest size. A coupling is the size of eQVzz/h, for the isotope's tabulated quadrupole moment Q (Stone, IAEA, INDC(NDS)-0833, 2021). A site's number counts its element's sites in the structure's order.", "Our tests had no ²H.", "The remaining notes are on the crystal's structure and ground state.", "The gap in r²SCAN is typically 20 to 30% too narrow, by our tests."], "structure": {"cell": {"a": 9.171, "b": 7.039, "c": 5.084}, "sites": [["Ba", "4a", 0.1864, 0.1549, 0], ["Al", "4a", 0.0409, 0.6535, 0.0264], ["H", "4a", 0.0078, 0.5524, 0.3473], ["H", "4a", 0.0781, 0.7865, 0.7534], ["H", "4a", 0.0843, 0.8421, 0.2308], ["H", "4a", 0.1406, 0.3038, 0.5219], ["H", "4a", 0.2062, 0.5436, 0.0408]], "relaxed_in": "r²SCAN", "starting_structure": "a calculated one from the Materials Project"}, "values": {"sites": {"Ba": {"Vzz_1e21_V_per_m2": -2.81, "asymmetry": 0.67, "isotope": "137Ba", "quadrupole_coupling_size_MHz": 16.0, "highest_NQR_line_MHz": 8.6}, "Al": {"Vzz_1e21_V_per_m2": -1.62, "asymmetry": 0.24, "Vzz_axis": "towards a neighbouring H", "isotope": "27Al", "quadrupole_coupling_size_MHz": 5.76, "highest_NQR_line_MHz": 1.71}, "H1": {"Vzz_1e21_V_per_m2": 0.95, "asymmetry": 0.12, "isotope": "2H", "quadrupole_coupling_size_MHz": 0.066, "highest_NQR_line_MHz": 0.051}, "H2": {"Vzz_1e21_V_per_m2": 0.61, "asymmetry": 0.23, "isotope": "2H", "quadrupole_coupling_size_MHz": 0.042, "highest_NQR_line_MHz": 0.034}, "H3": {"Vzz_1e21_V_per_m2": 0.55, "asymmetry": 0.08, "isotope": "2H", "quadrupole_coupling_size_MHz": 0.038, "highest_NQR_line_MHz": 0.029}, "H4": {"Vzz_1e21_V_per_m2": 0.63, "asymmetry": 0.22, "isotope": "2H", "quadrupole_coupling_size_MHz": 0.044, "highest_NQR_line_MHz": 0.035}, "H5": {"Vzz_1e21_V_per_m2": 0.61, "asymmetry": 0.23, "isotope": "2H", "quadrupole_coupling_size_MHz": 0.042, "highest_NQR_line_MHz": 0.034}}}, "ground_state": {"method": "r²SCAN", "program": "dft", "energy_above_hull_meV_per_atom": 0, "magnetic_order": "none"}, "notes_on_the_results": {"notes": ["By Löwdin's projections, Al's p orbital along the axis of Vzz holds 0.68 electrons, and the two across it 0.61 each on average. These counts move charge from anions to cations, so they compare only between sites with like neighbours, and to about 0.03 electron. In our tests an imbalance of under 0.2 electron followed the gradient poorly."]}, "run_times": {"this_property": ["r²SCAN single point with electric field gradients (28 atoms, 120 k-points): 7 s on 16 vCPUs (AMD EPYC).", "r²SCAN single point (28 atoms, 120 k-points): 9 s on 16 vCPUs (AMD EPYC).", "Together these used 4.3 vCPU-minutes."]}}